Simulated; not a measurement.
{"formula": "AsTe3", "space_group": "R-3m", "property": "relaxed structure and formation energy", "method": {"name": "r²SCAN+rVV10", "program": "dft", "known_error": "On compounds with a large volume per atom in our tests, it missed measured formation enthalpies by 0.06 eV per atom and volumes by 1.7% on average. Its competing phases and elements may have used any of our builds. Put on one zero, their energies agreed within 0.13 meV per atom in nine of ten, but about one magnetic run in fifty ended in another state."}, "notes": ["A learned potential took the relaxation's first steps, and DFT finished it. No distortion of lower symmetry was looked for, except any that an order of spins or orbitals brings, so the crystal may be unstable against one.", "The values with spin–orbit coupling rest on a further run, with no atom moved. All the others leave it out.", "The hull is built from a list of measured and predicted phases of these elements, in the same method. Most of those were relaxed by a learned potential and then loosely by DFT, which in a few left the potential's cell as it was.", "The states at the Fermi level are averaged over about 0.1 eV.", "A label such as Te1 counts that element's sites, in the structure's order.", "The formation energy is relative to grey As and trigonal Te.", "Our list of phases has no other structure of this formula, so none was compared."], "structure": {"cell": {"a": 4.234, "c": 21.968}, "sites": [["As", "3a", 0, 0, 0], ["Te", "3b", 0, 0, 0.5], ["Te", "6c", 0, 0, 0.2584]], "relaxed_in": "r²SCAN+rVV10", "before_relaxation": {"source": "a calculated one from the Alexandria database", "space_group": "C2/m", "cell": {"a": 7.573, "b": 4.254, "c": 7.67, "beta": 108.45}, "sites": [["As", "2a", 0, 0, 0], ["Te", "2d", 0, 0.5, 0.5], ["Te", "4i", 0.2574, 0, 0.7751]]}}, "values": {"formation_energy_eV_per_atom": 0.096, "energy_above_hull_meV_per_atom": 100, "cohesive_energy_eV_per_atom": 2.55, "band_gap_eV": 0.0, "states_at_fermi_level_per_eV_per_atom": 0.52, "unenhanced_sommerfeld_coefficient_mJ_per_K2_per_mol_of_atoms": 1.23, "density_g_per_cm3": 6.69, "volume_Å3_per_atom": 28.42, "magnetic_order": "none", "formation_energy_with_spin_orbit_eV_per_atom": 0.093, "band_gap_with_spin_orbit_eV": 0.0, "states_at_fermi_level_with_spin_orbit_per_eV_per_atom": 0.52, "dimensions_of_bonding": 3, "is_polar": false, "nearest_neighbours_Å": {"As–Te": 2.95, "Te–Te": 3.17}, "neighbours": {"As": "6 Te at 2.95 Å", "Te1": "6 Te at 3.17 Å", "Te2": "3 As at 2.95 Å and 3 Te at 3.17 Å"}, "lowest_mixture_of_other_formulas": [{"formula": "As2Te3", "space_group": "C2/m", "share_of_atoms": 0.625, "formation_energy_eV_per_atom": -0.007, "structure_is_from": "the Materials Project"}, {"formula": "Te", "share_of_atoms": 0.375}], "energy_above_that_mixture_meV_per_atom": 100}, "notes_on_the_results": {"notes": ["The crystal's relaxation began in space group C2/m with 4 atoms in the primitive cell, and ended within 0.03 Å of the higher symmetry of space group R-3m.", "Through its 3 As, Te2 shares edges with 3 Te, and corners with 9 Te (Te–As–Te 92 to 180°).", "No moments survive from a start with parallel spins."]}, "run_times": {"relaxation_and_ground_state": ["The learned potential PET-MAD, first guess at the structure, which DFT may not use (4 atoms): 13 s on 4 vCPUs (AMD EPYC).", "r²SCAN+rVV10 single point, 3 runs (4 atoms): from 10 s (81 k-points, spin-polarised) to 18 s (288 k-points, spin-polarised, light settings) on 4 vCPUs (AMD EPYC), summing to 40 s.", "r²SCAN+rVV10 relaxation, 2 runs (4 atoms): 12 s (375 k-points, 10 steps) and 51 s (2,048 k-points, 9 steps) on 16 vCPUs (AMD EPYC).", "r²SCAN+rVV10 single point with band energies (4 atoms, 405 k-points, bands at 548 k-points): 10 s on 16 vCPUs (AMD EPYC).", "r²SCAN+rVV10 single point with density of states (4 atoms, 1,344 k-points): 10 s on 16 vCPUs (AMD EPYC).", "r²SCAN+rVV10+SOC single point with density of states (4 atoms, 1,344 k-points): 31 s on 16 vCPUs (AMD EPYC).", "Together these used 34 vCPU-minutes."]}}